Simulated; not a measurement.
{"formula": "Ag3CuS2", "space_group": "I4_1/a", "property": "relaxed structure and formation energy", "method": {"name": "r²SCAN", "program": "dft", "known_error": "On compounds other than oxides and halides in our tests, it missed measured formation enthalpies by 0.06 eV per atom and volumes by 1.6% on average. Its competing phases and elements may have used any of our builds. Put on one zero, their energies agreed within 0.13 meV per atom in nine of ten, but about one magnetic run in fifty ended in another state."}, "notes": ["A learned potential took the relaxation's first steps, and DFT finished it. No distortion of lower symmetry was looked for, except any that an order of spins or orbitals brings, so the crystal may be unstable against one.", "The hull is built from a list of measured and predicted phases of these elements, in the same method. Most of those were relaxed by a learned potential and then loosely by DFT, which in a few left the potential's cell as it was.", "In our tests the cohesive energies of 22 transition metals missed by 0.4 eV per atom on average, and a compound carries its elements' errors in proportion.", "A label such as Ag1 counts that element's sites, in the structure's order.", "A crystal with this formula and space group has been made, but this one began from another, predicted structure, and needn't have the same arrangement of atoms.", "The formation energy is relative to fcc Ag, fcc Cu and orthorhombic S₈.", "r²SCAN puts Cu's and Ag's filled d levels too high, so such a compound's gap is typically 0.6 to 1.1 eV too narrow, and can close."], "values": {"formation_energy_eV_per_atom": -0.147, "energy_above_hull_meV_per_atom": 13, "cohesive_energy_eV_per_atom": 3.22, "band_gap_eV": 1.35, "gap_is_direct": true, "least_direct_gap_eV": 1.35, "density_g_per_cm3": 6.49, "volume_Å3_per_atom": 19.23, "magnetic_order": "none", "dimensions_of_bonding": 3, "is_polar": false, "nearest_neighbours_Å": {"Cu–S": 2.16, "Ag–S": 2.44}, "neighbours": {"Ag1": "4 S (2 at 2.44 and 2 at 3.28 Å, the nearest two 180° apart) and 2 Ag at 3.17 Å [2 more S at 3.46 Å]", "Ag2": "3 S (1 at 2.55, 1 at 2.64 and 1 at 2.66 Å), 2 Cu at 2.73 and 2.84 Å and 4 Ag (2 at 3.07, 1 at 3.09 and 1 at 3.17 Å)", "Cu": "2 S at 2.16 Å (180° apart) and 4 Ag (2 at 2.73 and 2 at 2.84 Å)", "S": "1 Cu at 2.16 Å and 5 Ag (4 at 2.44 to 2.66 and 1 at 3.28 Å)"}, "shortest_distances_of_other_pairs_Å": {"Cu–Cu": 3.33}, "lowest_mixture_of_other_formulas": [{"formula": "Ag2S", "space_group": "Cmcm", "share_of_atoms": 0.5, "formation_energy_eV_per_atom": -0.125, "structure_is_from": "the Materials Project"}, {"formula": "CuS", "space_group": "R-3m", "share_of_atoms": 0.333, "formation_energy_eV_per_atom": -0.293, "structure_is_from": "our own calculations"}, {"formula": "Ag", "share_of_atoms": 0.167}], "energy_above_that_mixture_meV_per_atom": 13}, "measured": ["Measured on Ag3CuS2 (jalpaite, I41/amd): band gap 1.05 eV (298 K, direct).", "Measured on Ag3CuS2 (jalpaite, I41/amd): density 6.82 g/cm³.", "Measured on Ag3CuS2 (jalpaite, I41/amd): density 6.82 g/cm³ (measured density).", "Measured on Ag3CuS2 (jalpaite, I41/amd): density 6.827 g/cm³ (X-ray density from cell).", "Measured on Ag3CuS2 (I41/amd): optical gap 1.05 eV (at room temperature, by diffuse reflectance, on a powder).", "Measured on CuAg3S2 (I41/amd): volume 18.41 Å³/atom (diffraction)."], "structure": {"origin_choice": 2, "cell": {"a": 9.191, "c": 10.926}, "sites": [["Ag", "8c", 0, 0, 0], ["Ag", "16f", 0.1423, 0.0042, 0.5754], ["Cu", "8e", 0, 0.25, 0.4725], ["S", "16f", 0.0145, 0.4845, 0.7775]], "relaxed_in": "r²SCAN", "before_relaxation": {"source": "a calculated one from the Alexandria database", "space_group": "I4_1/a", "origin_choice": 2, "cell": {"a": 9.398, "c": 10.914}, "sites": [["Ag", "8c", 0, 0, 0], ["Ag", "16f", 0.1445, 0.0048, 0.5701], ["Cu", "8e", 0, 0.25, 0.471], ["S", "16f", 0.0105, 0.4807, 0.777]]}}, "notes_on_the_results": {"notes": ["Through its 4 S, Ag1 shares corners with 16 Ag (Ag–S–Ag 70 to 150°). Through its 3 S, Ag2 shares corners with 12 Ag (Ag–S–Ag 70 to 150°). That count leaves out Cu.", "The CuS in the mixture lies 8 meV per atom below a measured form, which is in space group P6_3/mmc (COD 9009723).", "Another structure of this formula, a measured one (COD 9012598) in space group I4_1/amd, lies 19 meV per atom above the crystal.", "No moments survive from a start with parallel spins.", "The band gap is direct, at Γ."]}, "run_times": {"relaxation_and_ground_state": ["The learned potential PET-MAD, first guess at the structure, which DFT may not use (24 atoms): 17 s on 4 vCPUs (AMD EPYC).", "r²SCAN single point (24 atoms, 3×3×3 k-mesh, spin-polarised): 40 s on 4 vCPUs (Intel Xeon).", "r²SCAN single point (24 atoms, 96 k-points): 8 s on 16 vCPUs (AMD EPYC).", "r²SCAN relaxation (24 atoms, 3×3×3 k-mesh, 4 steps): 26 s on 16 vCPUs (Intel Xeon).", "r²SCAN single point with band energies, 2 runs (24 atoms, 3×3×3 k-mesh): 10 s (bands at 44 k-points) and 19 s (bands at 35 k-points) on 16 vCPUs.", "Together these used 21 vCPU-minutes."]}}